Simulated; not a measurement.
{"formula": "Sr3Ga2N4", "space_group": "Pnna", "property": "spin–orbit splittings at the band edges", "method": {"name": "r²SCAN with spin–orbit coupling", "program": "dft", "known_error": "In our tests on 11 semiconductors with no atom heavier than tellurium, r²SCAN's split-off energies were typically 5% under the measured ones (in Carrier and Wei, arXiv:cond-mat/0403409), while its gaps are usually too narrow, and its spin splittings have had only one test against measurement (Sakano et al., arXiv:1205.3005)."}, "notes": ["The bands, and so the gap, were made self-consistent with spin–orbit coupling, with no atom moved.", "The crystal has an inversion, which with time reversal keeps every level twofold, so no band's spins are split.", "The remaining notes are on the crystal's structure and ground state.", "The gap in r²SCAN is typically 20 to 30% too narrow, by our tests."], "caution": "The crystal's structure or ground state is in some doubt; see the notes after the results.", "values": {"r²SCAN_gap_without_the_coupling_eV": 2.15, "r²SCAN_gap_with_the_coupling_eV": 2.15, "valence_top_at": "Γ", "conduction_bottom_at": "Γ", "valence_spin_splitting_meV": 0, "valence_spin_splitting_coefficient_α_eV_Å": 0, "conduction_spin_splitting_meV": 0, "conduction_spin_splitting_coefficient_α_eV_Å": 0}, "structure": {"cell": {"a": 5.943, "b": 10.257, "c": 9.535}, "sites": [["Sr", "4c", 0.25, 0, 0.0959], ["Sr", "8e", 0.1093, 0.1545, 0.4126], ["Ga", "4c", 0.25, 0, 0.7704], ["Ga", "4d", 0.6612, 0.25, 0.25], ["N", "8e", 0.0079, 0.0955, 0.6684], ["N", "8e", 0.1254, 0.6469, 0.6245]], "relaxed_in": "r²SCAN", "starting_structure": "a measured one from the Crystallography Open Database"}, "ground_state": {"method": "r²SCAN", "program": "dft", "energy_above_hull_meV_per_atom": 0, "magnetic_order": "none"}, "notes_on_the_results": {"notes": ["Without the coupling, neither edge is a threefold level that lies clear of the other bands, so no split-off energy is given.", "The remaining notes are on the crystal's structure and ground state.", "Learned potentials relaxed some other structures of this formula and put them higher, and DFT didn't calculate them, so one may still be lower."]}, "run_times": {"this_property": ["r²SCAN+SOC single point with band energies (36 atoms, 16 k-points, with a search for the band edges over many further k-points): 50 s on 16 vCPUs (AMD EPYC)."]}}